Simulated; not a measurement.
{"formula": "NaUO3", "space_group": "Pnma", "property": "phonon spectrum", "method": {"name": "harmonic phonons by finite displacements in r²SCAN+U", "program": "The DFT code for the forces and phonopy 4.13 for the interpolation, with our own scripts for the force constants and sums", "known_error": "In our tests of r²SCAN on magnetic insulators, mostly with a U, the highest optical frequency at Γ, without any longitudinal shift, was typically 1% from the measured one and at worst 35% (17 crystals), and the entropy, which lacks the spins' part, up to 22% too low (4)."}, "notes": ["The force constants are from frozen waves at 8 distinct wavevectors, on a superlattice that is at least 11 Å across.", "The LO–TO splitting is from Born charges and ε∞ found by perturbation theory with PBEsol+U, on the crystal as relaxed in PBEsol+U, with a U of 4 eV on uranium, so the longitudinal modes and the highest frequency are less sure than the rest.", "The sums over the modes are given whether or not the crystal survives to each temperature, and leave out anharmonicity, thermal expansion and the spins' part.", "An instability between the calculated wavevectors could be missed, as could a weak one to a uniform strain.", "The Debye temperature is that of a Debye spectrum with the same mean frequency, and can lie far from the usual one, which rests on the sound waves.", "The dispersion's lines are in the reciprocal axes of the conventional cell, and run from Γ up to the wave that doubles the primitive cell. A point with * is interpolated, which is least sure for the lowest branches, and can make a real mode imaginary. At ζ = 0 the longitudinal modes have their shift for that direction.", "Wavevectors q are in the reciprocal axes of the conventional cell.", "The vibrations are calculated without spin–orbit coupling, which can shift them with such heavy atoms.", "The remaining notes are on the crystal's structure and ground state.", "The ground state's moments on uranium are the spins alone, without the orbital moments that spin–orbit coupling brings. The real moments on uranium, and their order, may be quite different, or they may vanish.", "In our tests on UO₂, CeO₂ and CeF₃, the gap in r²SCAN+U was about 1 to 3 eV too narrow (against the measured gaps in Chen and Kaltsoyannis, J. Phys. Chem. C 126, 11426, 2022; Lukens et al., Chemical Science, 2023; and Itoh et al., Journal of Luminescence, 2009).", "With spin–orbit coupling a gap in r²SCAN+U is usually too narrow, so it needn't be nearer the real one than the gap without.", "r²SCAN+U can choose the wrong magnetic order, or give one to a crystal that really has none."], "structure": {"cell": {"a": 5.914, "b": 8.281, "c": 5.765}, "sites": [["Na", "4c", 0.0353, 0.25, 0.4933], ["U", "4a", 0, 0, 0], ["O", "4c", 0.4641, 0.25, 0.5998], ["O", "8d", 0.1986, 0.5522, 0.6958]], "relaxed_in": "r²SCAN+U (U = 1 eV on uranium)", "starting_structure": "a measured one from the Crystallography Open Database"}, "values": {"has_imaginary_modes": false, "highest_frequency_cm-1": 785, "optical_frequencies_at_gamma_cm-1": [61, 71, 94, 110, 111, 113, 131, 132, 139, 143, 144, 147, 150, 154, 159, 160, 178, 179, 180, 180, 184, 194, 201, 206, 208, 216, 227, 232, 236, 243, 255, 256, 273, 282, 285, 296, 297, 298, 320, 329, 329, 341, 349, 358, 371, 379, 396, 398, 429, 430, 435, 439, 442, 448, 710, 754, 785], "frequencies_at_zone_boundary_cm-1": {"q = (0, 1/2, 0)": [46, 46, 48, 48, 89, 89, 110, 110, 120, 120, 134, 134, 145, 145, 147, 147, 160, 160, 164, 164, 173, 173, 186, 186, 201, 201, 212, 212, 225, 225, 227, 227, 247, 247, 272, 272, 293, 293, 307, 307, 317, 317, 338, 338, 355, 355, 368, 368, 374, 374, 387, 387, 433, 433, 444, 444, 712, 712, 772, 772], "q = (1/2, 0, 0)": [61, 61, 82, 82, 100, 100, 106, 106, 123, 123, 126, 126, 140, 140, 142, 142, 147, 147, 174, 174, 177, 177, 186, 186, 203, 203, 207, 207, 226, 226, 249, 249, 261, 261, 270, 270, 295, 295, 330, 330, 330, 330, 346, 346, 351, 351, 360, 360, 378, 378, 384, 384, 398, 398, 434, 434, 736, 736, 759, 759], "q = (1/2, 0, 1/2)": [64, 64, 69, 69, 92, 92, 110, 110, 116, 116, 117, 117, 133, 133, 143, 143, 160, 160, 176, 176, 178, 178, 196, 196, 198, 198, 199, 199, 241, 241, 241, 241, 254, 254, 281, 281, 289, 289, 295, 295, 302, 302, 348, 348, 352, 352, 389, 389, 398, 398, 428, 428, 438, 438, 439, 439, 713, 713, 752, 752], "q = (0, 0, 1/2)": [64, 64, 85, 85, 98, 98, 103, 103, 110, 110, 125, 125, 141, 141, 145, 145, 152, 152, 160, 160, 167, 167, 185, 185, 201, 201, 206, 206, 223, 223, 241, 241, 274, 274, 296, 296, 297, 297, 305, 305, 331, 331, 336, 336, 346, 346, 372, 372, 372, 372, 391, 391, 397, 397, 436, 436, 733, 733, 759, 759], "q = (1/2, 1/2, 1/2)": [80, 80, 80, 80, 103, 103, 103, 103, 115, 115, 115, 115, 133, 133, 133, 133, 159, 159, 159, 159, 190, 190, 190, 190, 201, 201, 201, 201, 241, 241, 241, 241, 272, 272, 272, 272, 302, 302, 302, 302, 341, 341, 341, 341, 356, 356, 356, 356, 393, 393, 393, 393, 435, 435, 435, 435, 739, 739, 739, 739], "q = (1/2, 1/2, 0)": [86, 86, 86, 86, 99, 99, 99, 99, 111, 111, 111, 111, 147, 147, 147, 147, 164, 164, 164, 164, 182, 182, 182, 182, 206, 206, 206, 206, 228, 228, 228, 228, 272, 272, 272, 272, 320, 320, 320, 320, 336, 336, 336, 336, 363, 363, 363, 363, 384, 384, 384, 384, 390, 390, 390, 390, 751, 751, 751, 751], "q = (0, 1/2, 1/2)": [86, 86, 88, 88, 93, 93, 97, 97, 111, 111, 119, 119, 136, 136, 150, 150, 156, 156, 160, 160, 178, 178, 182, 182, 185, 185, 199, 199, 226, 226, 246, 246, 291, 291, 293, 293, 301, 301, 303, 303, 325, 325, 347, 347, 359, 359, 369, 369, 378, 378, 385, 385, 393, 393, 395, 395, 750, 750, 750, 750]}, "dispersion_cm-1": {"(ζ, 0, 0)": {"ζ = 0": [0, 0, 0, 61, 71, 94, 111, 111, 116, 131, 132, 142, 143, 144, 147, 150, 154, 160, 161, 178, 179, 180, 180, 184, 194, 201, 208, 209, 216, 227, 233, 236, 243, 255, 273, 281, 282, 285, 296, 297, 298, 320, 329, 329, 341, 349, 358, 371, 379, 396, 399, 429, 430, 439, 442, 448, 710, 712, 754, 785], "ζ = 1/4*": [34, 48, 64, 81, 82, 93, 108, 108, 116, 122, 123, 133, 135, 144, 148, 149, 151, 161, 169, 175, 178, 179, 183, 194, 195, 197, 202, 210, 229, 231, 238, 239, 250, 262, 277, 279, 280, 300, 301, 308, 317, 324, 329, 337, 342, 355, 360, 363, 375, 392, 396, 399, 422, 433, 433, 438, 720, 727, 749, 780], "ζ = 1/2": [61, 61, 82, 82, 100, 100, 106, 106, 123, 123, 126, 126, 140, 140, 142, 142, 147, 147, 174, 174, 177, 177, 186, 186, 203, 203, 207, 207, 226, 226, 249, 249, 261, 261, 270, 270, 295, 295, 330, 330, 330, 330, 346, 346, 351, 351, 360, 360, 378, 378, 384, 384, 398, 398, 434, 434, 736, 736, 759, 759]}, "(0, ζ, 0)": {"ζ = 0": [0, 0, 0, 64, 71, 94, 111, 111, 113, 132, 139, 140, 143, 144, 147, 150, 154, 159, 160, 179, 180, 180, 184, 189, 194, 201, 206, 208, 216, 232, 236, 236, 243, 255, 256, 273, 282, 285, 296, 297, 298, 320, 329, 341, 346, 349, 358, 371, 379, 396, 398, 429, 431, 435, 442, 448, 706, 710, 754, 785], "ζ = 1/4*": [25, 25, 52, 59, 65, 104, 106, 110, 113, 131, 133, 136, 140, 144, 150, 152, 159, 159, 160, 171, 175, 181, 184, 192, 195, 203, 205, 211, 219, 228, 230, 240, 241, 252, 261, 280, 288, 292, 295, 301, 305, 321, 327, 339, 345, 355, 361, 376, 377, 391, 392, 408, 431, 434, 442, 447, 708, 711, 760, 782], "ζ = 1/2": [46, 46, 48, 48, 89, 89, 110, 110, 120, 120, 134, 134, 145, 145, 147, 147, 160, 160, 164, 164, 173, 173, 186, 186, 201, 201, 212, 212, 225, 225, 227, 227, 247, 247, 272, 272, 293, 293, 307, 307, 317, 317, 338, 338, 355, 355, 368, 368, 374, 374, 387, 387, 433, 433, 444, 444, 712, 712, 772, 772]}, "(0, 0, ζ)": {"ζ = 0": [0, 0, 0, 61, 71, 94, 111, 113, 113, 131, 132, 139, 143, 144, 147, 150, 154, 159, 161, 178, 179, 180, 184, 184, 201, 202, 206, 208, 216, 227, 232, 242, 243, 255, 256, 273, 282, 285, 296, 297, 298, 320, 329, 340, 341, 358, 363, 371, 379, 396, 398, 429, 430, 435, 439, 442, 708, 710, 754, 785], "ζ = 1/4*": [32, 49, 64, 78, 81, 86, 103, 110, 122, 124, 130, 130, 136, 137, 149, 150, 156, 157, 161, 164, 166, 173, 188, 189, 194, 206, 209, 221, 221, 222, 224, 244, 261, 268, 277, 280, 284, 295, 298, 298, 321, 324, 331, 331, 339, 349, 364, 375, 385, 396, 397, 404, 414, 421, 434, 438, 716, 728, 748, 779], "ζ = 1/2": [64, 64, 85, 85, 98, 98, 103, 103, 110, 110, 125, 125, 141, 141, 145, 145, 152, 152, 160, 160, 167, 167, 185, 185, 201, 201, 206, 206, 223, 223, 241, 241, 274, 274, 296, 296, 297, 297, 305, 305, 331, 331, 336, 336, 346, 346, 372, 372, 372, 372, 391, 391, 397, 397, 436, 436, 733, 733, 759, 759]}}, "density_of_states": {"bin_width_cm-1": 40, "percent_of_modes": [0, 5, 11, 13, 13, 9, 7, 9, 9, 10, 7, 0, 0, 0, 0, 0, 0, 1, 5, 1]}, "mean_frequency_cm-1": 269, "mean_frequency_by_element_cm-1": {"Na": 165, "U": 153, "O": 342}, "debye_temperature_of_the_mean_frequency_K": 515, "widest_gap_cm-1": 258, "branch_groups": [{"branches": 56, "range_cm-1": [0, 448], "kinetic_energy_percent": {"O": 57, "Na": 21, "U": 21}}, {"branches": 4, "range_cm-1": [706, 785], "kinetic_energy_percent": {"O": 98}}], "zero_point_energy_meV_per_atom": 50.0, "vibrational_free_energy_meV_per_atom": {"50 K": 50, "100 K": 48, "200 K": 35, "298 K": 13, "600 K": -92, "1000 K": -290}, "vibrational_entropy_J_per_K_mol_atoms": {"50 K": 1.8, "100 K": 6.9, "200 K": 17.1, "298 K": 25.0, "600 K": 41.0, "1000 K": 53.3}, "isochoric_heat_capacity_J_per_K_mol_atoms": {"50 K": 4.2, "100 K": 10.9, "200 K": 18.3, "298 K": 21.2, "600 K": 23.8, "1000 K": 24.5}, "isochoric_specific_heat_at_298_K_J_per_g_K": 0.343, "mean_on_site_force_constant_N_per_m": {"Na": 41, "U": 471, "O": 136}, "rms_displacement_along_one_axis_at_298_K_Å": {"Na": 0.126, "U": 0.059, "O": 0.1}, "rms_displacement_along_one_axis_at_0_K_Å": {"Na": 0.07, "U": 0.025, "O": 0.063}, "rms_displacement_by_axis_at_298_K_Å": {"Na": {"a": 0.129, "b": 0.134, "c": 0.115}, "U": {"a": 0.058, "b": 0.059, "c": 0.059}, "O": {"a": 0.101, "b": 0.102, "c": 0.097}}}, "measured": ["Measured: heat capacity 108.8 J/(mol K), or 21.77 J/(K·mol of atoms) (298.15 K, low-temperature calorimetry).", "Measured: heat capacity 108.8 J/(mol K) (298.15 K, low-temperature calorimetry).", "Measured: heat capacity 108.87 J/(mol K) (298.15 K, adiabatic calorimetry).", "Measured: standard entropy 132.84 J/(mol K) (298.15 K, adiabatic calorimetry).", "Measured: standard entropy 132.8 J/(mol K) (298.15 K, low-temperature calorimetry).", "Measured: standard entropy 132.8 J/(mol K), or 26.56 J/(K·mol of atoms) (298.15 K, low-temperature calorimetry)."], "ground_state": {"method": "r²SCAN+U", "program": "dft", "energy_above_hull_meV_per_atom": 0, "magnetic_order": "antiferromagnetic"}, "notes_on_the_results": {"notes": ["The optical frequencies at Γ are without the shift of the longitudinal modes, which takes none above the highest.", "The zone's boundary is listed only where a wave doubles the cell. The softest mode there has 80% of its kinetic energy on U and 15% on O, and moves the atoms mostly along a.", "The forces are those of its calculated antiferromagnetic order at 0 K."]}, "run_times": {"this_property": ["r²SCAN+U single point, 81 runs (spin-polarised): from 66 s (20 atoms, 128 k-points) to 7.2 min (40 atoms, 64 k-points) on 16 vCPUs (AMD EPYC), summing to 6.3 h.", "PBEsol+U single point, 4 runs (20 atoms, spin-polarised): from 22 s (24 k-points, light settings) to 42 s (36 k-points) on 4 vCPUs (AMD EPYC), summing to 2.0 min.", "PBEsol+U single point (20 atoms, 150 k-points, spin-polarised): 38 s on 16 vCPUs (AMD EPYC).", "PBEsol+U search for the lowest filling of the orbitals, 2 runs (20 atoms, 8 k-points, spin-polarised, light settings): 12 to 19 s each on 4 vCPUs (AMD EPYC).", "PBEsol+U relaxation (20 atoms, 36 k-points, spin-polarised, 6 steps): 63 s on 16 vCPUs (AMD EPYC).", "PBEsol+U single point with band energies, 2 runs (20 atoms, 150 k-points, spin-polarised): 50 s (bands at 14 k-points) and 76 s (bands at 96 k-points) on 16 vCPUs (Intel Xeon).", "PBEsol+U DFPT permittivity and Born charges with their ground state (20 atoms, 36 k-points, spin-polarised): 2.8 min on 16 vCPUs (AMD EPYC).", "phonopy, phonon spectrum and thermal properties from given force constants (20 atoms): 7 s on 4 vCPUs (Intel Xeon).", "phonopy, phonon density of states from given force constants (20 atoms): 2 s on 4 vCPUs (Intel Xeon).", "phonopy, phonon dispersion from given force constants (20 atoms): 3 s on 4 vCPUs (Intel Xeon).", "Together these used 102 vCPU-hours."]}}